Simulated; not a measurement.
{"formula": "Be2Cm2GeO7", "space_group": "P-42_1m", "property": "electric field gradients and quadrupole couplings", "method": {"name": "r²SCAN", "program": "dft", "known_error": "In our tests on 74 crystals, none a known magnet or with a U, 83 quadrupole couplings lay typically 10% from the measured ones, but small ones can be far off, and in four salts with nearly degenerate d orbitals Fe's Mössbauer splittings were mostly 1.6 to 3 times too large."}, "notes": ["The gradients are for atoms at rest. Vzz is the tensor's principal value of largest size. A coupling is the size of eQVzz/h, for the isotope's tabulated quadrupole moment Q (Stone, IAEA, INDC(NDS)-0833, 2021). A site's number counts its element's sites in the structure's order.", "Spin–orbit coupling is left out, which can move the gradients at and beside Cm. In our tests it moved some heavy elements' by next to nothing, and Bi's in Bi₂Se₃ by over half.", "The gradients are those of the magnetic state, whose order, uneven filling of the orbitals or slight distortion can give a site a gradient or an asymmetry that the structure's symmetry forbids. Where it makes a site's atoms differ, the largest is given. An NQR line leaves out the hyperfine field of that order, which would split it.", "The remaining notes are on the crystal's structure and ground state.", "Nearly all the compounds of Cm from which the hull is built are copies of like elements' compounds, so a missing competing phase is likelier than usual.", "The gap in r²SCAN is typically 20 to 30% too narrow, by our tests.", "With spin–orbit coupling a gap in r²SCAN is usually too narrow, so it needn't be nearer the real one than the gap without.", "r²SCAN can choose the wrong magnetic order, or give one to a crystal that really has none."], "caution": "Some of these results are doubtful; see the notes after them.", "structure": {"cell": {"a": 7.549, "c": 4.882}, "sites": [["Be", "4e", 0.1342, 0.6342, 0.0417], ["Cm", "4e", 0.3412, 0.8412, 0.4958], ["Ge", "2a", 0, 0, 0], ["O", "2c", 0, 0.5, 0.1713], ["O", "4e", 0.1426, 0.6426, 0.7184], ["O", "8f", 0.0786, 0.8273, 0.2055]], "relaxed_in": "r²SCAN", "starting_structure": "a guess, made by putting other elements into another crystal's structure, with its cell estimated from like compounds, by learned potentials and a fit to DFT's volumes"}, "values": {"sites": {"Be": {"Vzz_1e21_V_per_m2": -0.45, "asymmetry": 0.64, "isotope": "9Be", "quadrupole_coupling_size_MHz": 0.578, "highest_NQR_line_MHz": 0.308}, "Cm": {"Vzz_1e21_V_per_m2": null}, "Ge": {"Vzz_1e21_V_per_m2": 1.45, "asymmetry": 0.0, "isotope": "73Ge", "quadrupole_coupling_size_MHz": 6.87, "highest_NQR_line_MHz": 1.15}, "O1": {"Vzz_1e21_V_per_m2": -0.56, "asymmetry": 0.52, "Vzz_axis": "at right angles to c", "isotope": "17O", "quadrupole_coupling_size_MHz": 0.349, "highest_NQR_line_MHz": 0.1}, "O2": {"Vzz_1e21_V_per_m2": 1.12, "asymmetry": 0.91, "Vzz_axis": "at 34° to its shortest bond (to Be)", "isotope": "17O", "quadrupole_coupling_size_MHz": 0.695, "highest_NQR_line_MHz": 0.187}, "O3": {"Vzz_1e21_V_per_m2": 7.72, "asymmetry": 0.2, "Vzz_axis": "towards a neighbouring Ge", "isotope": "17O", "quadrupole_coupling_size_MHz": 4.78, "highest_NQR_line_MHz": 1.42}}}, "ground_state": {"method": "r²SCAN", "program": "dft", "energy_above_hull_meV_per_atom": 0, "magnetic_order": "antiferromagnetic"}, "notes_on_the_results": {"notes": ["In 10²¹ V/m², Vzz comes out as −49.2 (asymmetry 0.04) at Cm. That isn't given as a value, since the f shell may be partly filled, and this calculation can't be relied on for which of its orbitals are filled.", "By Löwdin's projections, O1's p orbital along the axis of Vzz holds 1.68 electrons, and the two across it 1.66 each on average; O2's p orbital along the axis of Vzz holds 1.65 electrons, and the two across it 1.68 each on average; O3's p orbital along the axis of Vzz holds 1.54 electrons, and the two across it 1.74 each on average. These counts move charge from anions to cations, so they compare only between sites with like neighbours, and to about 0.03 electron. In our tests an imbalance of under 0.2 electron followed the gradient poorly.", "Where the asymmetry is near 1, Vzz's sign and axis say little."]}, "run_times": {"this_property": ["r²SCAN single point with electric field gradients (24 atoms, 144 k-points, spin-polarised): 60 s on 16 vCPUs (Intel Xeon).", "r²SCAN single point (24 atoms, 144 k-points, spin-polarised): 37 s on 16 vCPUs (AMD EPYC).", "Together these used 26 vCPU-minutes."]}}